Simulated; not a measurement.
{"formula": "Ba2CrTiSe6", "space_group": "P-3m1", "property": "Bader charges", "method": {"name": "r²SCAN+rVV10, with Bader's analysis of the density", "program": "our DFT code", "known_error": "In our tests on over 100 crystals, our DFT code's and VASP's mean charges of an element differed by 0.01 e in the median, and by about 0.3 e at most, in perchlorates, where our DFT code's match a calculation with all the electrons."}, "notes": ["A Bader charge is not an oxidation state: in a salt it's usually smaller, and in an alloy it also counts how the atoms share the space.", "Our own script averages the atoms' charges, and gives any maximum of the density on a bond between two like atoms of a non-metal or metalloid to those atoms.", "Electrons between the atoms, as in an electride, count as an atom's unless the density has a maximum there.", "The remaining notes are on the crystal's structure and ground state.", "Without a U, r²SCAN+rVV10 can turn an insulating sulfide or selenide with moments into a metal, as r²SCAN did GaV₄S₈ in our tests, though most such metals had no gap in HSE06 either.", "r²SCAN+rVV10 can give a metal moments that are too large, or that the real one lacks, and can choose the wrong order."], "caution": "The crystal's structure or ground state is in some doubt; see the notes after the results.", "values": {"mean_charges_e": {"Ba": 1.51, "Cr": 1.2, "Ti": 1.71, "Se": -0.99}, "mean_basin_volumes_Å3": {"Ba": 27.0, "Cr": 10.2, "Ti": 9.4, "Se": 29.8}}, "structure": {"cell": {"a": 6.967, "c": 6.005}, "sites": [["Ba", "2d", "1/3", "2/3", 0.245], ["Cr", "1a", 0, 0, 0], ["Ti", "1b", 0, 0, 0.5], ["Se", "6i", 0.1688, 0.8312, 0.7539]], "relaxed_in": "r²SCAN+rVV10", "starting_structure": "a calculated one, made by putting other elements into a structure from the Materials Project or the Crystallography Open Database and relaxing it with the learned potential PET-OMat"}, "ground_state": {"method": "r²SCAN+rVV10", "program": "our DFT code", "energy_above_hull_meV_per_atom": 41, "magnetic_order": "antiferromagnetic"}, "notes_on_the_results": {"notes": ["The remaining notes are on the crystal's structure and ground state.", "A non-collinear magnetic order, of which none was calculated, is likely to be lower."]}, "run_times": {"this_property": ["Our DFT code, r²SCAN+rVV10 single point with Bader charges (20 atoms, 192 k-points, spin-polarised): 2.3 min on 16 vCPUs (AMD EPYC)."]}}